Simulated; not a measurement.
{"formula": "SrMo6S8", "space_group": "R-3", "property": "electron–phonon coupling and superconductivity", "method": {"name": "An attempt at harmonic phonons and their coupling to the electrons by linear response in r²SCAN, without spin–orbit coupling, and then at the isotropic Eliashberg equations, with an assumed μ* of 0.13, the conventional value (arXiv:cond-mat/9604124), which we take at the phonons' root mean square energy", "program": "dft", "known_error": "In our tests on 39 superconductors it gave 0.3 to 5.5 times the measured transition temperature, and typically 1.3 times, on 20 its λ was typically 1.5 times the value inferred from experiment, and a few metals that hardly superconduct, or don't, got transitions of up to 12 K."}, "caution": "Some of these results are doubtful; see the notes after them.", "values": {"electron_phonon_coupling_lambda": null, "superconducting_temperature_K": null}, "structure": {"cell": {"a": 9.314, "c": 11.624}, "sites": [["Sr", "3a", 0, 0, 0], ["Mo", "18f", 0.0134, 0.1704, 0.4053], ["S", "6c", 0, 0, 0.2467], ["S", "18f", 0.0115, 0.3768, 0.2517]], "relaxed_in": "r²SCAN", "starting_structure": "a measured one from the Crystallography Open Database"}, "ground_state": {"method": "r²SCAN", "program": "dft", "energy_above_hull_meV_per_atom": 0, "magnetic_order": "ferromagnetic", "kind_of_order_is_decided_in_this_method": false}, "notes_on_the_results": {"notes": ["No value is given. The ground state has moments, which a run in PBEsol didn't keep, and this calculation is of the crystal without them.", "It is a semimetal or a poor metal, with a plasma energy of 1.4 eV in r²SCAN, whose few carriers depend too much on the functional and the mesh. The run's numbers follow all the same. They may be far off.", "The DFT code relaxed the crystal again in r²SCAN, where its volume is 0.7% smaller. Linear response gave its harmonic phonons and their coupling to the electrons, on a mesh that stands for a supercell 11 Å wide. The electrons' smearing of 0.4 eV, with which the phonons were calculated, can hide a weak charge-density wave. For the sums over the Fermi surface, the phonons and their coupling were interpolated onto a much denser mesh.", "Coupling: λ = 2.33, with 0.78 states per eV per atom at r²SCAN's Fermi level. The density of states is averaged over much less than 0.1 eV, and a mean over that range differs from it. The phonons that couple have a logarithmic mean of 13.8 meV and a root mean square of 17.7 meV, so λ⟨ω²⟩ = 729 meV². That product goes inversely as the mass of the atoms that move, so it weighs light atoms most, and compares the strength of scattering only between crystals of like masses. The highest phonon is 54.9 meV.", "Phonons under 14.7 meV give half of λ. By wavevector, the 39% of the zone that couples most strongly gives half. The three lowest of the 45 branches give 17%. By the atoms that move, Sr gives 0.25, Mo gives 1.26 and S gives 0.82.", "Transition: the isotropic Eliashberg equations give 29.1 K with an assumed repulsion of μ* = 0.13 at the phonons' root mean square energy, 32.0 K with 0.10 and 26.4 K with 0.16. McMillan's formula gives 23.8 K, and Allen and Dynes's 29.1 K.", "The anisotropic equations, which let the gap vary over the Fermi surface as it can in a clean crystal, and follow the density of states away from the Fermi level, give 30.5 K. At a quarter of that temperature, the middle 90% of the states at the Fermi level have gaps of 5.04 to 7.38 meV, a spread of 35% of their mean.", "The coupling makes the electrons 1 + λ = 3.33 times as heavy, and with that their heat capacity over the temperature is γ = 92.39 mJ/(mol K²) per formula unit. The bands alone give a plasma energy of E = 1.4 eV and a Fermi speed of v = 0.13 × 10⁶ m/s, in the mean over directions. Without defects, the London penetration depth is then ħc√(1 + λ)/E = 261 nm. Mitrović's fit gives a superconducting gap of Δ = 6.29 meV for the isotropic transition, and so a coherence length of ħv/(πΔ(1 + λ)) = 1.34 nm.", "With an eighth of the points on the mesh for the Fermi surface, λ comes out 1% lower, and the transition 0.3 K lower. The full mesh's density of states is within 3% of the converged one. The phonons' own mesh wasn't refined. At q = (0, 0, 1.5) and q = (0.5, 0, 0.5) in the reciprocal axes of the cell that is given, where a distortion would double the primitive cell, the phonons are merely interpolated, so an instability there could be missed.", "Its λ is over 1.3, and one so large is often overstated. In our test, three compounds with one got about two to four times the λ that measurements give. The Fermi level lies on a narrow peak, where the density of states is 43% above its mean over about 0.2 eV either way. The smeared phonons don't feel that peak, and scattering would wash it out, so λ may be too high. Spin fluctuations are left out, and if they are strong here they would lower the transition, or remove it.", "The remaining notes are on the crystal's structure and ground state.", "The magnetic order is undecided, since a rougher run with opposed spins, which are slight within the atomic spheres, ended near or below parallel spins and wasn't followed up. DFT often gives a metal weak moments that the real one lacks, so this one's may not be real.", "The ground state's Fermi level lies about 0.4 eV below a gap of about 1.2 eV, with 2 holes between them for every 15 atoms."]}, "run_times": {"this_property": ["r²SCAN single point (15 atoms, 32 k-points): 8 s on 4 vCPUs (AMD EPYC).", "r²SCAN single point (15 atoms, 324 k-points): 9 s on 16 vCPUs (AMD EPYC).", "r²SCAN relaxation (15 atoms, 128 k-points, 5 steps): 11 s on 16 vCPUs (AMD EPYC).", "r²SCAN DFPT electron–phonon coupling with its ground state, Boltzmann resistivity and Eliashberg equations (15 atoms, 108 k-points, 4-point q-mesh, 2,048-point fine k- and q-mesh): 37 min on 60 vCPUs (Intel Xeon).", "Together these used 37 vCPU-hours."]}}